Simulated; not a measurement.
{"material": "amorphous Al₇₆La₂₄ oxide", "family": "silicate glasses and oxynitrides", "design": {"base": "Al", "second": "La", "second_percent": 24, "third": null, "third_percent": 0, "fourth": null, "fourth_percent": 0, "nitrogen": 0}, "nominal_atomic_percent": {"Al": 30.4, "La": 9.6, "O": 60.0}, "method": "One cell of this glass, which learned potentials quenched from the melt and DFT then relaxed. One cell's values scatter about the glass's. Springs kept the hot anions from pairing. So fast a quench leaves more disorder than a real glass has, and the composition may really crystallise or unmix. VASP then calculated the cells in r²SCAN+rVV10 at one k-point, without spin. A cell counts as relaxed if no force is over 0.15 eV/Å. A learned potential proposes how the ions follow a strain or a field, and directions in which it slides are pinned. That can leave one cell's modulus a fifth too high. The moduli are Voigt's averages, an upper bound. Neighbours are counted within 1.32 times the cation's usual distance to its three nearest anions, and their means are over the cations. The mean bond length averages each kind of bond's median. The formation energy is from the elements' crystals and molecules, whose runs had their own cutoff and k-meshes, with no correction. The electrons' responses are plain r²SCAN's. The spectrum is of independent electrons on a finer mesh, with the empty bands raised by HSE06's shift. Tauc's line is fitted where α is 30,000 to 200,000 per cm, and no gap is given where it ends well below the cells' lowest transitions. The index is at 633 nm, from ε∞ in a finite field, with that spectrum's dispersion.", "check_against_measurements": {"summary": "Against measurements on dense films and bulk glasses of oxides and oxynitrides, this method's mean error, and its root-mean-square error in a change, were: density 1% low and 5% (45 cases); Young's modulus 18% low and 21% (29 cases); index 1% high and 3% (34 cases); dielectric constant κ 3% low and 37% (76 cases); Tauc gap 13% low and 23% (31 cases, and 1 with no value). Over amorphous materials of all sorts, they were 1% high and 2% for 50 bond lengths, and 1% high and 13% for 53 coordination numbers. No formation energy or thermal conductivity was compared.", "properties": {"density": {"bar": "met", "least_change_taken_as_resolved": "12%"}, "Young's modulus": {"bar": "missed, with an error in a change of 21% (23% among films), against a bar of 11% and 64% for predicting no change", "least_change_taken_as_resolved": "26%"}, "refractive index": {"bar": "missed, with an error in a change of 4.1% among films, against a bar of 3.5% and 19% for predicting no change", "least_change_taken_as_resolved": "7%"}, "dielectric constant κ": {"bar": "missed, with an error in a change of 37% (45% among films), against a bar of 15% and 90% for predicting no change", "least_change_taken_as_resolved": "57%"}, "Tauc gap": {"bar": "missed, with an error in a change of 23%, against a bar of 9% and 39% for predicting no change", "least_change_taken_as_resolved": "26%"}, "mean bond length": {"bar": "missed, with an error in a change of 2.7% among films, against a bar of 2% and 22% for predicting no change", "least_change_taken_as_resolved": "4%"}, "mean coordination number": {"bar": "missed, with an error in a change of 13% (15% among films), against a bar of 10% and 69% for predicting no change", "least_change_taken_as_resolved": "17%"}}}, "atoms_in_the_cell": {"Al": 30, "La": 10, "O": 60}, "density_g_per_cm3": 4.237, "youngs_modulus_gpa": 123.31, "mean_coordination": 5.15, "mean_bond_length_angstrom": 2.059, "formation_energy_ev_per_atom": -3.39, "static_dielectric_constant": 13.657, "refractive_index": 1.797, "tauc_gap_ev": 6.177, "bulk_modulus_gpa": 106.115, "shear_modulus_gpa": 47.197, "electronic_dielectric_constant": 3.173, "hse06_gap_between_levels_at_gamma_ev": 5.631, "failures": [], "structure_from_the_learned_potential": {"cubic_cell_side_angstrom": 10.752, "positions_angstrom": {"Al": [[6.125, 5.164, 6.818], [7.11, 0.881, 2.732], [9.542, 5.521, 2.652], [4.677, 3.013, 9.042], [1.638, 1.096, 0.894], [3.945, 3.673, 1.372], [9.873, 7.346, 10.372], [0.405, 2.778, 6.3], [8.867, 4.803, 5.802], [2.017, 8.168, 5.306], [2.099, 8.72, 0.425], [3.955, 10.663, 9.458], [6.455, 4.716, 3.487], [2.235, 6.085, 10.229], [8.228, 7.344, 7.633], [2.168, 1.705, 8.445], [2.06, 9.477, 8.049], [7.405, 3.04, 8.103], [1.996, 10.264, 3.438], [4.84, 0.696, 1.417], [0.598, 4.069, 0.124], [7.409, 8.937, 4.544], [10.125, 7.367, 5.068], [4.811, 6.82, 4.879], [9.227, 2.388, 10.54], [10.411, 10.175, 9.858], [9.966, 4.908, 8.469], [7.496, 6.987, 1.727], [6.681, 3.043, 0.722], [6.924, 1.557, 5.46]], "La": [[9.534, 10.661, 6.616], [1.981, 5.989, 2.635], [3.527, 2.317, 4.288], [4.776, 10.189, 6.215], [5.053, 7.474, 9.387], [7.068, 10.736, 9.533], [2.301, 5.174, 7.064], [9.935, 2.38, 3.067], [9.903, 9.151, 2.323], [4.836, 8.413, 2.279]], "O": [[8.417, 2.939, 1.295], [5.063, 3.643, 10.666], [9.793, 3.885, 9.875], [10.384, 6.926, 3.377], [0.946, 9.224, 4.383], [0.843, 10.178, 0.433], [0.36, 2.315, 0.549], [7.197, 10.569, 5.187], [0.909, 6.919, 5.798], [6.46, 1.292, 1.049], [7.69, 1.634, 7.092], [10.119, 1.78, 5.317], [3.206, 4.219, 2.927], [2.813, 8.589, 6.77], [3.216, 7.173, 0.698], [5.244, 9.607, 8.503], [0.356, 9.679, 8.303], [9.365, 0.806, 9.724], [8.156, 9.091, 7.805], [9.138, 6.801, 1.113], [5.378, 6.135, 3.394], [0.91, 5.192, 9.311], [4.682, 10.104, 0.329], [8.914, 6.585, 6.113], [2.517, 1.068, 10.076], [5.097, 1.312, 9.171], [9.156, 8.858, 4.913], [0.073, 4.714, 1.745], [2.831, 9.099, 9.583], [8.325, 4.399, 7.531], [7.762, 5.478, 2.599], [5.214, 1.716, 5.714], [3.264, 7.467, 4.277], [2.967, 0.244, 7.786], [5.525, 0.002, 2.911], [3.514, 1.85, 1.6], [7.412, 2.19, 3.9], [3.085, 3.192, 8.341], [7.488, 8.388, 2.836], [3.21, 10.745, 4.55], [1.926, 3.261, 5.581], [5.86, 8.232, 5.087], [0.875, 7.386, 0.042], [1.204, 0.871, 2.67], [5.711, 3.633, 2.249], [10.588, 4.409, 6.822], [7.001, 4.672, 5.284], [8.726, 0.255, 2.501], [5.806, 3.791, 7.904], [9.375, 6.61, 8.841], [4.556, 5.676, 6.157], [0.602, 1.803, 7.731], [6.211, 7.339, 0.65], [9.295, 8.999, 10.526], [7.483, 2.587, 9.778], [3.323, 6.182, 8.872], [6.632, 6.599, 7.742], [2.405, 4.552, 0.494], [9.589, 4.498, 4.202], [2.541, 9.245, 2.096]]}}, "structure_relaxed_by_dft": {"cubic_cell_side_angstrom": 10.738, "positions_angstrom": {"Al": [[6.108, 5.152, 6.807], [7.102, 0.884, 2.735], [9.53, 5.519, 2.633], [4.666, 3.014, 9.032], [1.633, 1.094, 0.89], [3.934, 3.675, 1.37], [9.857, 7.328, 10.356], [0.405, 2.775, 6.288], [8.853, 4.794, 5.79], [2.023, 8.158, 5.295], [2.094, 8.709, 0.427], [3.952, 10.651, 9.448], [6.446, 4.71, 3.477], [2.238, 6.078, 10.221], [8.209, 7.338, 7.618], [2.156, 1.695, 8.439], [2.065, 9.451, 8.034], [7.395, 3.027, 8.097], [1.986, 10.259, 3.443], [4.828, 0.701, 1.419], [0.596, 4.064, 0.112], [7.403, 8.922, 4.54], [10.116, 7.353, 5.062], [4.802, 6.806, 4.859], [9.215, 2.384, 10.524], [10.394, 10.154, 9.838], [9.941, 4.902, 8.451], [7.482, 6.973, 1.725], [6.671, 3.045, 0.725], [6.932, 1.557, 5.456]], "La": [[9.526, 10.654, 6.608], [1.971, 5.985, 2.629], [3.536, 2.319, 4.289], [4.788, 10.182, 6.204], [5.047, 7.464, 9.373], [7.062, 10.712, 9.54], [2.288, 5.177, 7.061], [9.925, 2.385, 3.055], [9.896, 9.142, 2.314], [4.835, 8.417, 2.278]], "O": [[8.406, 2.938, 1.297], [5.056, 3.652, 10.654], [9.781, 3.874, 9.85], [10.371, 6.923, 3.367], [0.938, 9.219, 4.392], [0.839, 10.158, 0.428], [0.36, 2.311, 0.538], [7.193, 10.555, 5.173], [0.919, 6.899, 5.78], [6.447, 1.297, 1.057], [7.684, 1.618, 7.091], [10.098, 1.784, 5.306], [3.198, 4.222, 2.928], [2.829, 8.561, 6.761], [3.218, 7.164, 0.7], [5.238, 9.603, 8.496], [0.356, 9.65, 8.287], [9.352, 0.803, 9.706], [8.136, 9.085, 7.804], [9.129, 6.784, 1.114], [5.382, 6.141, 3.368], [0.906, 5.205, 9.299], [4.671, 10.091, 0.335], [8.905, 6.576, 6.11], [2.517, 1.056, 10.066], [5.09, 1.315, 9.174], [9.143, 8.842, 4.923], [0.077, 4.702, 1.736], [2.831, 9.082, 9.572], [8.317, 4.38, 7.514], [7.753, 5.46, 2.586], [5.22, 1.719, 5.707], [3.26, 7.456, 4.254], [2.963, 0.239, 7.778], [5.519, 10.737, 2.914], [3.498, 1.852, 1.598], [7.408, 2.194, 3.896], [3.069, 3.184, 8.339], [7.483, 8.369, 2.838], [3.204, 10.734, 4.553], [1.923, 3.263, 5.565], [5.85, 8.221, 5.078], [0.874, 7.374, 0.05], [1.192, 0.871, 2.662], [5.691, 3.621, 2.257], [10.584, 4.403, 6.818], [6.986, 4.673, 5.271], [8.717, 0.255, 2.497], [5.799, 3.781, 7.893], [9.347, 6.597, 8.829], [4.541, 5.651, 6.128], [0.597, 1.785, 7.71], [6.215, 7.37, 0.636], [9.276, 8.984, 10.515], [7.47, 2.585, 9.774], [3.329, 6.162, 8.865], [6.615, 6.585, 7.729], [2.403, 4.542, 0.492], [9.588, 4.505, 4.195], [2.516, 9.228, 2.1]]}}, "run_times": ["melt and quench on the learned potential PET-MAD-S 1.6 (with VASP's single points, to correct its pressure), 5 runs (100 atoms): 2,953 to 6,976 s each on 4 vCPUs (AMD EPYC, Intel Xeon).", "r²SCAN+rVV10 relaxation in VASP, 6 runs (100 atoms): 258 to 905 s each on 16 vCPUs (AMD EPYC, Intel Xeon).", "r²SCAN response to a field in VASP, 4 runs (100 atoms): 835 to 1,955 s each on 16 vCPUs (AMD EPYC, Intel Xeon).", "r²SCAN+rVV10 force constants in VASP, 4 runs (100 atoms): 545 to 997 s each on 16 vCPUs (AMD EPYC, Intel Xeon).", "r²SCAN+rVV10 elastic constants in VASP, 6 runs (100 atoms): 880 to 1,520 s each on 16 vCPUs (AMD EPYC, Intel Xeon).", "HSE06 levels in VASP, 4 runs (100 atoms): 129 to 681 s each on 16 vCPUs (AMD EPYC, Intel Xeon).", "r²SCAN optical spectrum in VASP, 4 runs (100 atoms): 625 to 1,635 s each on 16 vCPUs (AMD EPYC, Intel Xeon).", "melt and quench on the learned potential PET-MAD-S 1.6 (100 atoms): 7,031 s on 4 vCPUs (AMD EPYC)."]}